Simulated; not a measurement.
{"guest": "Ge", "face": "NbSi₂(10-12)", "about": "Ge in place of Si, from the face inwards. That bears on whether it gathers at the face of a growing film of NbSi2, or is buried in it. The face was cut from the crystal with a = 4.81, c = 6.61 Å, with Si outermost.", "method": "Plane-wave PAW DFT in VASP 6.6.1, with its usual datasets at 450 eV. rev-vdW-DF2 made the structures, from the proposals of the learned potential PET-MAD. RPBE, BEEF-vdW and r²SCAN+rVV10 are single points on those, with all lengths scaled to each one's own lattice. The face is an ideal one, in a small cell with no other defect, and energies are electronic unless they say otherwise. The slab is Nb24Si52, 10.2 Å thick with its lowest 24 atoms held, in a cell of 1.02 nm² by 23.9 Å. Its k-mesh is 2×2 shifted for structures and 4×3 shifted for energies, which are extrapolated from a Gaussian smearing of 0.2 eV, and have a dipole correction. The slab's runs have no spin, and each state was tested for a magnet from one start in rev-vdW-DF2. As the clean slab relaxed, an atom moved by 0.39 Å from the ideal cut. Against rev-vdW-DF2's, lengths are +0.5% in RPBE, +0.0% in BEEF-vdW, -0.4% in r²SCAN+rVV10. The guest is counted from solid Ge, and the atom that it replaces from solid Si, which needn't be in equilibrium with this compound.", "search": "One Si atom was replaced in each of 4 of its planes. At each site, PET-MAD relaxed 32 starts up to 1.5 Å off the site, and DFT the lowest one or two that stayed within 2.4 Å of it and left the other atoms on theirs. Any structure in which whole planes of the film had slid was set aside, even if lower, since these values are for the unfaulted film. The guest may be lower between the atoms, on top of the face, or where a neighbour has filled the site, none of which is sought here, and nor is any barrier.", "known_errors": ["Our check against measurements, mostly quoted ones, had only lone atoms in pure metals, with no halogen and only two on a lattice site. It added the interstitials' zero-point energies. For the deepest H's energy against the enthalpy of solution in the bulk, in 14 cases (H), rev-vdW-DF2 was off by a mean 0.11 eV (24% of their mean size), and by 21% in the changes between them, which met our mark. The first figure is 42% in RPBE, 52% in BEEF-vdW and 23% in r²SCAN+rVV10. For the face's state against the deepest, beside the enthalpy of segregation, in 15 cases (C, S, Si and H), rev-vdW-DF2 was off by a mean 0.29 eV (23% of their mean size), and by 56% in the changes between them, which missed our mark. The first figure is 25% in RPBE, 25% in BEEF-vdW and 30% in r²SCAN+rVV10. Those on a lattice site were off by 0.70 eV (50%) and 0.75 eV (79%), against measurements that we had marked beforehand as weak.", "In random samples, the differences between a case's states and tops moved by a mean 0.01 eV (1% of their mean size) and at most 0.10 eV, in 174 cases, with two more k-points each way in rev-vdW-DF2. Lone atoms' formation energies then moved by a mean 0.01 eV (1% of their mean size) and at most 0.14 eV, in 171 cases. The Bader charges' grid wasn't tested.", "Our DFT code, a second code with its own datasets, differed on the energies between states and tops by a mean 0.02 eV (1% of their mean size) and at most 0.14 eV, in 122 cases, and in r²SCAN+rVV10 by a mean 0.02 eV (1% of their mean size) and at most 0.15 eV, in 122 cases. It didn't repeat the formation energies.", "On lattice sites, a larger slab moved those differences in rev-vdW-DF2 by a mean 0.11 eV (13% of their mean size) and at most 0.53 eV, in 18 cases, and the formation energies by a mean 0.09 eV (5% of their mean size) and at most 0.59 eV, in 20 cases.", "Between the atoms, a larger slab moved those differences in rev-vdW-DF2 by a mean 0.08 eV (4% of their mean size) and at most 0.37 eV, in 9 cases, and the formation energies by a mean 0.05 eV (4% of their mean size) and at most 0.20 eV, in 9 cases.", "With three times the starts, on the same potential, 1 of 119 states and 1 of 15 tops were new or over 0.05 eV lower."], "sites": [{"site_under_the_outermost_atoms_Å": 0.0, "the_guest_lies": "in the site", "formation_energy_eV": {"rev-vdW-DF2": -0.19, "RPBE": -0.15, "BEEF-vdW": -0.19, "r²SCAN+rVV10": -0.16, "range": "0.04 eV, 23% of their mean size", "signs": "agree"}, "energy_over_that_at_4.1_Å_eV": {"rev-vdW-DF2": -0.58, "RPBE": -0.61, "BEEF-vdW": -0.68, "r²SCAN+rVV10": -0.54, "range": "0.14 eV, 23% of their mean size", "signs": "agree"}, "in_rev-vdW-DF2": {"move_off_the_site_Å": 0.14, "height_over_the_clean_face's_outermost_atoms_Å": 0.14, "nearest_neighbours_Å": {"Si": [2.57, 2.59], "Nb": [2.7, 2.73, 2.77]}, "bader_charge_e": -0.38, "largest_move_of_a_film_atom_Å": 0.02, "it_and_its_neighbours_Å": "Ge 0.00 0.00 0.14; Si -1.17 -1.04 -1.90; Si 0.02 2.09 -1.40; Nb -2.38 0.93 -0.75; Nb 1.24 -2.05 -1.18; Nb 2.45 0.93 -0.75"}}, {"site_under_the_outermost_atoms_Å": 0.4, "the_guest_lies": "in the site", "formation_energy_eV": {"rev-vdW-DF2": -0.2, "RPBE": -0.16, "BEEF-vdW": -0.21, "r²SCAN+rVV10": -0.17, "range": "0.05 eV, 27% of their mean size", "signs": "agree"}, "energy_over_that_at_4.1_Å_eV": {"rev-vdW-DF2": -0.58, "RPBE": -0.62, "BEEF-vdW": -0.7, "r²SCAN+rVV10": -0.55, "range": "0.15 eV, 24% of their mean size", "signs": "agree"}, "in_rev-vdW-DF2": {"move_off_the_site_Å": 0.17, "height_over_the_clean_face's_outermost_atoms_Å": -0.22, "nearest_neighbours_Å": {"Si": [2.55, 2.63], "Nb": [2.74, 2.75, 2.86]}, "bader_charge_e": -0.35, "largest_move_of_a_film_atom_Å": 0.02, "it_and_its_neighbours_Å": "Ge 0.00 0.00 -0.22; Si 1.10 -0.90 -2.34; Si -0.07 2.02 -1.90; Nb 2.35 1.04 -1.18; Nb -1.31 -2.02 -1.56; Nb -2.48 1.04 -1.18"}}, {"site_under_the_outermost_atoms_Å": 1.9, "the_guest_lies": "in the site", "formation_energy_eV": {"rev-vdW-DF2": 0.45, "RPBE": 0.54, "BEEF-vdW": 0.56, "r²SCAN+rVV10": 0.47, "range": "0.11 eV, 22% of their mean size", "signs": "agree"}, "energy_over_that_at_4.1_Å_eV": {"rev-vdW-DF2": 0.07, "RPBE": 0.08, "BEEF-vdW": 0.07, "r²SCAN+rVV10": 0.09, "range": "0.02 eV, of values near zero", "signs": "agree"}, "in_rev-vdW-DF2": {"move_off_the_site_Å": 0.03, "height_over_the_clean_face's_outermost_atoms_Å": -1.87, "nearest_neighbours_Å": {"Si": [2.53, 2.61, 2.62, 2.89, 2.9], "Nb": [2.59, 2.69, 2.71, 2.72, 2.93]}, "bader_charge_e": -0.5, "largest_move_of_a_film_atom_Å": 0.12, "it_and_its_neighbours_Å": "Ge 0.00 0.00 -1.87; Si 1.20 1.10 0.06; Nb -1.21 1.99 -0.73; Si 0.11 -2.11 -0.34; Si -1.16 -1.89 -3.26; Nb 1.22 -0.76 -4.15; Nb -2.42 -1.01 -1.18; Nb 2.42 -1.00 -1.16; Si 2.41 1.22 -2.90; Si -2.43 1.23 -2.88; Nb 0.01 2.27 -3.72"}}, {"site_under_the_outermost_atoms_Å": 4.1, "the_guest_lies": "in the site", "formation_energy_eV": {"rev-vdW-DF2": 0.39, "RPBE": 0.46, "BEEF-vdW": 0.49, "r²SCAN+rVV10": 0.38, "range": "0.11 eV, 26% of their mean size", "signs": "agree"}, "in_rev-vdW-DF2": {"move_off_the_site_Å": 0.03, "height_over_the_clean_face's_outermost_atoms_Å": -4.12, "nearest_neighbours_Å": {"Si": [2.61, 2.63, 2.7, 2.84, 2.85], "Nb": [2.61, 2.65, 2.75, 2.77, 2.84]}, "bader_charge_e": -0.45, "largest_move_of_a_film_atom_Å": 0.04, "it_and_its_neighbours_Å": "Ge 0.00 0.00 -4.12; Si 0.04 2.46 -3.24; Nb -0.06 0.24 -1.52; Si 1.18 -1.91 -5.48; Nb -1.25 -0.86 -6.29; Si 2.34 1.05 -4.97; Nb 2.37 -1.12 -3.27; Nb -0.03 2.16 -5.86; Si -0.11 -2.24 -2.38; Nb -2.47 -1.12 -3.27; Si -2.51 1.04 -4.97"}}], "run_times": ["rev-vdW-DF2 single points on a crystal at several volumes in VASP, 3 runs (2 to 9 atoms): 395 to 774 s each on 16 vCPUs (AMD EPYC).", "RPBE single points on a crystal at several volumes in VASP, 3 runs (2 to 9 atoms): 23 to 153 s each on 16 vCPUs (AMD EPYC).", "BEEF-vdW single points on a crystal at several volumes in VASP, 3 runs (2 to 9 atoms): 395 to 795 s each on 16 vCPUs (AMD EPYC).", "r²SCAN+rVV10 single points on a crystal at several volumes in VASP, 3 runs (2 to 9 atoms): 207 to 637 s each on 16 vCPUs (AMD EPYC).", "a search with the learned potential PET-MAD, 5 runs (76 atoms): 52 to 79 s each on 16 vCPUs (AMD EPYC, Intel Xeon).", "rev-vdW-DF2 relaxation of a slab in VASP, with the learned potential PET-MAD choosing the steps, 6 runs (76 atoms): 799 to 3,100 s each on 16 vCPUs (AMD EPYC).", "rev-vdW-DF2 single point on a slab in VASP, with Bader's charges by critic2, 5 runs (76 atoms): 550 to 2,067 s each on 16 vCPUs (AMD EPYC, Intel Xeon).", "RPBE, BEEF-vdW and r²SCAN+rVV10 single points on a slab in VASP, 5 runs (76 atoms): 5,394 to 11,500 s each on 16 vCPUs (AMD EPYC, Intel Xeon).", "rev-vdW-DF2 test for spin in VASP, 5 runs (76 atoms): 903 to 8,938 s each on 16 vCPUs (AMD EPYC)."]}